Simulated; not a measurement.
{"formula": "TlAlMo2O8", "space_group": "P-3m1", "property": "band gap under pressure", "method": {"name": "r²SCAN, from cells of slightly less and more volume with the shape and atoms relaxed, at 0 K", "program": "dft", "known_error": "In our tests of r²SCAN on nine mostly stiff crystals without moments, the gap's dE/d ln V was on average 1.0 eV from the measured one and its dE/dP 7 meV per GPa, though a soft crystal's error per GPa can be many times that."}, "notes": ["The slopes leave out spin–orbit coupling, which can change them.", "The remaining notes are on the crystal's structure and ground state.", "In a wide-gap oxide of Ti, V, Nb, Ta, Mo or W, the gap in r²SCAN is typically 0 to 15% below the measured edge of absorption, by our tests."], "caution": "Some of these results are doubtful; see the notes after them.", "values": {"gap_slope_with_pressure_meV_per_GPa": null, "gap_slope_with_log_volume_eV": null, "least_direct_gap_slope_with_log_volume_eV": null, "hydrostatic_bulk_modulus_GPa": 34.8}, "structure": {"cell": {"a": 5.566, "c": 7.362}, "sites": [["Tl", "1a", 0, 0, 0], ["Al", "1b", 0, 0, 0.5], ["Mo", "2d", "1/3", "2/3", 0.2738], ["O", "2d", "1/3", "2/3", 0.0397], ["O", "6i", 0.1582, 0.8418, 0.3491]], "relaxed_in": "r²SCAN", "starting_structure": "a calculated one from the Materials Project"}, "ground_state": {"method": "r²SCAN", "program": "dft", "energy_above_hull_meV_per_atom": 0, "band_gap_eV": 4.35, "band_gap_with_spin_orbit_eV": 4.3, "magnetic_order": "none"}, "notes_on_the_results": {"notes": ["With 2% less and more volume (steps of 0.02 in ln V), and the shape and atoms relaxed, the pressure changes by +0.76 and −0.63 GPa, which is a bulk modulus of 34.8 GPa. Each 1% of volume changes a by 0.09% and c by 0.82%.", "The r²SCAN gap changes by −87 meV when squeezed and by −7 meV when stretched. Those make no single slope. The squeezed side alone gives a dE/d ln V of 4.37 eV and the stretched side −0.34, and neither counts as a result.", "The least direct gap changes by −62 meV when squeezed and by −4 meV when stretched. Those make no single slope. The squeezed side alone gives a dE/d ln V of 3.10 eV and the stretched side −0.18, and neither counts as a result."]}, "run_times": {"this_property": ["r²SCAN relaxation in a fixed cell, 5 runs (12 atoms, 240 k-points): from 8 s (1 step) to 13 s (5 steps) on 16 vCPUs (AMD EPYC), summing to 49 s.", "r²SCAN single point with band energies, 3 runs (12 atoms): from 13 s to 14 s (both of those: 48 k-points, bands at 31 k-points) on 4 vCPUs (AMD EPYC), summing to 41 s.", "Together these used 16 vCPU-minutes."]}}